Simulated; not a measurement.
{"formula": "HfTiPd4", "space_group": "C2/m", "property": "Bader charges", "method": {"name": "r²SCAN, with Bader's analysis of the density", "program": "our DFT code", "known_error": "In our tests on over 100 crystals, our DFT code's and VASP's mean charges of an element differed by 0.01 e in the median, and by about 0.3 e at most, in perchlorates, where our DFT code's match a calculation with all the electrons."}, "notes": ["A Bader charge is not an oxidation state: in a salt it's usually smaller, and in an alloy it also counts how the atoms share the space.", "Our own script averages the atoms' charges, and gives any maximum of the density on a bond between two like atoms of a non-metal or metalloid to those atoms.", "Electrons between the atoms, as in an electride, count as an atom's unless the density has a maximum there.", "The values leave out spin–orbit coupling."], "structure": {"cell": {"a": 4.72, "b": 8.668, "c": 4.714, "beta": 94.7}, "sites": [["Hf", "2a", 0, 0, 0], ["Ti", "2d", 0, 0.5, 0.5], ["Pd", "4g", 0, 0.3408, 0], ["Pd", "4h", 0, 0.1614, 0.5]], "relaxed_in": "r²SCAN", "starting_structure": "a calculated one from the Alexandria database"}, "values": {"mean_charges_e": {"Hf": 1.77, "Ti": 1.52, "Pd": -0.82}, "mean_basin_volumes_Å3": {"Hf": 12.5, "Ti": 10.0, "Pd": 18.4}}, "ground_state": {"method": "r²SCAN", "program": "our DFT code", "energy_above_hull_meV_per_atom": 52, "magnetic_order": "none"}, "run_times": {"this_property": ["Our DFT code, r²SCAN single point with Bader charges (6 atoms, 972 k-points): 73 s on 4 vCPUs (Intel Xeon)."]}}